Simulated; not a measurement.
{"formula": "Tc3Se4I", "space_group": "P2_1/c", "property": "point defect", "of": {"defect": "I vacancy"}, "method": {"name": "HSE06 supercell at one k-point, with the atoms held where r²SCAN+rVV10 left them after a search in PBEsol, and corrected for its size", "program": "VASP 6.6.1, with our DFT code for the band gap and the permittivities, and pydefect 0.10.1 for the correction", "known_error": "Seven anion vacancies' levels were 0.5 eV from measured ones on average."}, "notes": ["Charges from +3 to −1 were calculated, in a supercell of 64 atoms whose images lie 11.3 Å apart. There, at one mean-value k-point, away from Γ, VASP relaxed 14 defect structures with PBEsol, and then, with r²SCAN+rVV10, the best at each charge that the defect held. A relaxation stops, often at its first step in the second functional, once it is predicted to gain under 4 meV more in the first or 8 meV in the second, and that gain is counted. One that runs out of steps may have up to 50 meV left. The size correction (after Kumagai and Oba) uses a static permittivity of 8.2 to 11.9 by axis.", "Each charge's spin was chosen at a k-point that splits degenerate levels, and in PBEsol unless another came close there, so a higher one may be the true one.", "The remaining notes are on the crystal's structure and ground state.", "With spin–orbit coupling a gap in r²SCAN+rVV10 is usually too narrow, so it needn't be nearer the real one than the gap without."], "caution": "The crystal's structure or ground state is in some doubt; see the notes after the results.", "values": {"host_band_gap_eV": 1.45, "stable_charges": [1, 0, -1], "transition_levels": [{"charges": "+1/0", "above_valence_band_eV": 0.72, "below_conduction_band_eV": 0.73}, {"charges": "0/-1", "above_valence_band_eV": 0.98, "below_conduction_band_eV": 0.47}]}, "structure": {"cell": {"a": 6.585, "b": 12.039, "c": 11.313, "beta": 115.6}, "sites": [["Tc", "4e", 0.0355, 0.1422, 0.4492], ["Tc", "4e", 0.0412, 0.0564, 0.6606], ["Tc", "4e", 0.3027, 0.5227, 0.0614], ["Se", "4e", 0.2215, 0.7102, 0.9584], ["Se", "4e", 0.2679, 0.0662, 0.3412], ["Se", "4e", 0.2996, 0.6029, 0.2634], ["Se", "4e", 0.3679, 0.1637, 0.6675], ["I", "4e", 0.112, 0.1335, 0.9084]], "relaxed_in": "r²SCAN+rVV10", "starting_structure": "a calculated one from the Materials Project"}, "ground_state": {"method": "r²SCAN+rVV10", "program": "our DFT code", "energy_above_hull_meV_per_atom": 0, "magnetic_order": "none"}, "notes_on_the_results": {"notes": ["VASP then ran HSE06 on three of the defect's structures and on the perfect cell, with the atoms held. Those are the states that were stable in r²SCAN or might become so, and the hybrid hasn't tested any other charge. The valence-band top is the perfect cell's highest level, moved by r²SCAN's step from its k-point to the true top, and the gap of 1.4 eV is HSE06's by our DFT code. These values leave out spin–orbit coupling, which narrows the ground state's gap by 0.17 eV.", "As the Fermi level rises through the gap, the defect's charge goes from +1 to 0, then −1. (+1/0) lies 0.72 eV above the valence-band top and 0.73 eV below the conduction-band bottom. (0/−1) lies 0.98 eV above the valence-band top and 0.47 eV below the conduction-band bottom.", "Counting from the valence-band top, the study from r²SCAN+rVV10's energies, in the same gap, has (+1/0) at 0.70 eV; (0/−1) at 1.08 eV.", "At a charge of +1, its 2 nearest Tc (at first 2.79 to 2.82 Å away) move about 0.05 Å outwards. At a charge of 0, with one unpaired electron and 66% of the atoms' spin on one Tc, its 2 nearest Tc (at first 2.79 to 2.82 Å away) move about 0.05 Å outwards. At a charge of −1, with two unpaired electrons and 75% of the atoms' spin on two Tc, its 2 nearest Tc (at first 2.79 to 2.82 Å away) move about 0.05 Å outwards.", "The remaining notes are on the crystal's structure and ground state.", "The ground state's band edges weren't searched for again with spin–orbit coupling, so its gap with that may be too wide.", "At its size, the gap in r²SCAN+rVV10 is typically 20 to 40% too narrow, by our tests, and can be under half the real one."]}, "run_times": {"this_property": ["Our DFT code, r²SCAN single point (32 atoms, 12 k-points): 40 s on 4 vCPUs (Intel Xeon).", "Our DFT code, r²SCAN single point (32 atoms, 63 k-points): 25 s on 16 vCPUs (AMD EPYC).", "Our DFT code, r²SCAN single point with band energies, 3 runs (32 atoms): from 15 s (12 k-points, bands at 11 k-points) to 35 s (12 k-points, bands at 48 k-points) on 16 vCPUs, summing to 71 s.", "Our DFT code, HSE06 single point with band energies (32 atoms, 12 k-points, bands at 1 k-point): 7.4 min on 32 vCPUs (Intel Xeon).", "Our DFT code, r²SCAN DFPT Γ-point phonons, permittivity and Born charges with their ground state (32 atoms, 36 k-points, further k-points of its own for the field's response): 15 min on 16 vCPUs (Intel Xeon).", "pydefect, finite-size charge corrections, 16 runs: 2 to 4 s each on 4 vCPUs, summing to 36 s.", "Its runs, timed or not, include those on the perfect crystal, and the semilocal search for the defect's structures."]}}